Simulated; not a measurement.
{"material": "amorphous Si₅₈La₄₂ oxide", "family": "silicate, aluminate and oxynitride glasses", "design": {"Al": 0, "Mg": 0, "Sr": 0, "La": 42, "Y": 0, "Sc": 0, "Ta": 0, "Ti": 0, "nitrogen": 0}, "nominal_atomic_percent": {"Si": 20.79, "La": 15.05, "O": 64.16}, "method": "A learned potential (a NEP fitted to r²SCAN) cooled 16 melts of about 399 atoms from 3780 K at 7 K/ps in LAMMPS. Anions were kept from pairing in the melts, and any percentage of N in the name is of the anions. The densities and neighbours are the potential's, at 300 K, over the 16 that stayed amorphous. The mean coordination counts the anions around a cation, which lie within 3.2 Å of La and 2.1 Å of Si. The neighbours are counted in the same way. The rest are means over small cells, which the potential quenched faster. r²SCAN in the DFT code relaxed the atoms without spin, in a cell whose volume the potential had set, and HSE06 was run on the result. A gap lies between a cell's highest filled and lowest empty levels at Γ, so tail and defect states count. The formation energy is from the elements' crystals and O₂ and N₂ molecules, with no correction. The quench is many orders of magnitude faster than any real melt's, and the glass has no hydrogen or pores, so a deposited film may be denser or lighter. This composition may crystallise or unmix when it is really melted.", "check_against_measurements": {"summary": "This method's density was compared with 56 measurements on bulk silicate, aluminate and oxynitride glasses, of which 23 were new after the potential's last refit. It was 4% low on average and 11% low at worst, in the only glass with Ta, and a change between two glasses was off by 3.7% (root mean square). Only one glass had Ti, and every one with nitrogen also had Mg, Sr, Sc, Y or La. The number density is the same quantity over the known mean mass, so it has the same errors. No deposited film was compared, and nor was any gap, formation energy or coordination number.", "properties": {"density": {"bar": "met", "least_change_taken_as_resolved": "8%"}, "number density": {"bar": "met", "least_change_taken_as_resolved": "8%"}}}, "density_g_per_cm3": {"mean": 4.14, "standard_error": 0.013}, "atoms_per_nm3": {"mean": 67.388, "standard_error": 0.207}, "mean_coordination": {"mean": 5.326, "standard_error": 0.011}, "formation_energy_ev_per_atom": {"mean": -3.285, "standard_error": 0.003}, "r2scan_gap_ev": {"mean": 4.444, "standard_error": 0.064}, "hse06_gap_ev": {"mean": 5.74, "standard_error": 0.044}, "each_glass_density_g_per_cm3": [4.095, 4.143, 4.102, 4.191, 4.101, 4.157, 4.124, 4.217, 4.097, 4.116, 4.134, 4.201, 4.175, 4.049, 4.228, 4.105], "neighbours": {"La": {"O": {"number": 7.159, "distance_angstrom": 2.57}}, "Si": {"O": {"number": 4.001, "distance_angstrom": 1.634}}}, "small_cells": {"asked": 6, "relaxed": 6, "with_hse06": 6, "whose_relaxation_ended_early": 0, "with_crystalline_order": 0}, "run_times": ["a learned potential's quench at 7 K/ps in LAMMPS, 4 melts to a run, 4 runs (399 atoms): 3,653 to 3,701 s each on 4 vCPUs (AMD EPYC).", "a learned potential's quench of 6 small cells in LAMMPS (81 atoms): 197 s on 4 vCPUs (AMD EPYC).", "r²SCAN relaxation, 6 runs (78 to 81 atoms): 54 to 77 s each on 16 vCPUs (Intel Xeon).", "r²SCAN single point, 6 runs (78 to 81 atoms): 9 to 15 s each on 16 vCPUs (Intel Xeon).", "HSE06 single point, 6 runs (78 to 81 atoms): 19 to 38 s each on 16 vCPUs (Intel Xeon)."]}